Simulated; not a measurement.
{"formula": "C5H8N6OS2", "space_group": "P-1", "property": "orbital make-up of the electronic states", "method": {"name": "r²SCAN+rVV10, with Löwdin's projections of the states", "program": "our DFT code", "known_error": "In our tests on 61 crystals, our DFT code and VASP agreed within 0.05 eV on a centre and 1 point on a share nine times in ten, but another choice of orbitals often changes a share by 10 to 60% of itself, and typically moves a centre by 0.1 eV, or by 0.3 for an early metal's d and 0.7 for a metal's p."}, "notes": ["Our DFT code projects the states on free atoms' orbitals, made orthogonal by Löwdin's method, and our own script averages over energy, so counts and shares are approximate.", "A shell's centre is the mean energy of the middle 80% of its filled states, over all its element's atoms, and its marks are the means around their 10% and 90% points. Its count includes its share of the bonds, so a formally empty shell has one too.", "Energies are from the valence-band top, and states are counted down to −12 eV. A shell may have gaps between its marks, so its centre is a mean and needn't be a level. Weight in a distant band can pull a mark far out, and the centre too.", "The shares of the highest filled and the lowest empty state are means over any states that are degenerate with them. Those within 0.3 eV can differ, since a flatter band nearby can outweigh that state.", "The rest of the states lies in shells that aren't named, such as most elements' outer s, or in no orbital, as between the atoms.", "The remaining notes are on the crystal's structure and ground state.", "In a crystal of molecules, the gap in r²SCAN+rVV10 was typically 35 to 45% narrower than by G₀W₀ in our tests."], "caution": "Some of these results are doubtful; see the notes after them.", "values": {"filled_shells": {"C 2p": {"electrons_per_atom": 2.3, "centre_eV": -6.22, "lower_mark_eV": -10.5, "upper_mark_eV": -2.6}, "H 1s": {"electrons_per_atom": 0.5, "centre_eV": -6.99, "lower_mark_eV": -10.7, "upper_mark_eV": -3.2}, "O 2p": {"electrons_per_atom": 4.7, "centre_eV": -4.02, "lower_mark_eV": -7.6, "upper_mark_eV": -1.9}, "N 2p": {"electrons_per_atom": 3.7, "centre_eV": -5.46, "lower_mark_eV": -10.5, "upper_mark_eV": -1.3}, "S 3p": {"electrons_per_atom": 3.8, "centre_eV": -2.54, "lower_mark_eV": -6.8, "upper_mark_eV": -0.4}}, "shares_within_0.3_eV_of_the_valence_band_top_percent": {"N 2p": 54, "S 3p": 23, "C 2p": 15, "H 1s": 5, "O 2p": 1, "the rest": 2}, "shares_within_0.3_eV_of_the_conduction_band_bottom_percent": {"N 2p": 41, "C 2p": 25, "S 3p": 20, "O 2p": 9, "H 1s": 1, "the rest": 5}, "shares_of_the_highest_filled_state_percent": {"N 2p": 56, "S 3p": 23, "C 2p": 14, "H 1s": 5, "O 2p": 1, "the rest": 2}, "shares_of_the_lowest_empty_state_percent": {"N 2p": 43, "C 2p": 23, "S 3p": 21, "O 2p": 8, "H 1s": 1, "the rest": 5}}, "structure": {"cell": {"a": 4.608, "b": 7.055, "c": 14.679, "alpha": 97.95, "beta": 91.83, "gamma": 98.35}, "sites": [["C", "2i", 0.0157, 0.2695, 0.1469], ["C", "2i", 0.2139, 0.8061, 0.3082], ["C", "2i", 0.2331, 0.9832, 0.1674], ["C", "2i", 0.3113, 0.8328, 0.2167], ["C", "2i", 0.4295, 0.7221, 0.5148], ["H", "2i", -0.0175, 0.1074, 0.2606], ["H", "2i", 0.0656, 0.7867, 0.9238], ["H", "2i", 0.073, 0.549, 0.4382], ["H", "2i", 0.1468, 0.6515, 0.8192], ["H", "2i", 0.2206, 0.3688, 0.145], ["H", "2i", 0.1837, 0.1196, 0.437], ["H", "2i", 0.2289, 0.161, 0.5571], ["H", "2i", 0.4818, 0.5949, 0.321], ["O", "2i", 0.0233, 0.8954, 0.3434], ["N", "2i", 0.058, 0.112, 0.1969], ["N", "2i", 0.2581, 0.6499, 0.438], ["N", "2i", 0.3105, 0.1774, 0.4945], ["N", "2i", 0.347, 0.6829, 0.3526], ["N", "2i", 0.3551, 0.9803, 0.0859], ["N", "2i", 0.4839, 0.7219, 0.1711], ["S", "2i", 0.3027, 0.6835, 0.6195], ["S", "2i", 0.4557, 0.1995, 0.926]], "relaxed_in": "r²SCAN+rVV10", "starting_structure": "a measured one from the Crystallography Open Database"}, "ground_state": {"method": "r²SCAN+rVV10", "program": "our DFT code", "energy_above_hull_meV_per_atom": 181, "magnetic_order": "none"}, "notes_on_the_results": {"notes": ["What a shell has below the lowest energy that is counted, as in the 2s bands of N, O and F, is left out, so its count can be short. That limit may run through a band here, so the marks and centres of C 2p, H 1s and N 2p may depend on it.", "The remaining notes are on the crystal's structure and ground state.", "Its volume ends 6% smaller than in the measured structure from which it began. The calculation leaves out thermal and zero-point expansion."]}, "run_times": {"this_property": ["Our DFT code, r²SCAN+rVV10 single point with density of states (44 atoms, 72 k-points, 384-point k-mesh for the density of states): 95 s on 16 vCPUs (AMD EPYC)."]}}